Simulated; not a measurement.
{"formula": "Na2AgTcF8", "space_group": "Cmmm", "property": "altermagnetism and spin splitting", "method": {"name": "r²SCAN", "program": "dft", "known_error": "Its classing of a given order agreed with a second analysis for all 137 antiferromagnets in our tests, so it is as sure as the calculated order and structure."}, "notes": ["In the calculated order, spins are opposed in half of the Tc–Tc pairs at 4.95 Å and in all at 6.84 Å. The real crystal's pattern can be another.", "The remaining notes are on the crystal's structure and ground state.", "r²SCAN can choose the wrong magnetic order, or give one to a crystal that really has none."], "caution": "The crystal's structure or ground state is in some doubt; see the notes after the results.", "structure": {"cell": {"a": 6.84, "b": 7.144, "c": 7.004}, "sites": [["Na", "4k", 0, 0, 0.2475], ["Ag", "2b", 0.5, 0, 0], ["Tc", "2c", 0.5, 0, 0.5], ["F", "4g", 0.2062, 0, 0], ["F", "4h", 0.2173, 0, 0.5], ["F", "8n", 0, 0.3188, 0.2952]], "relaxed_in": "r²SCAN", "starting_structure": "a calculated one from the Alexandria database"}, "values": {"is_altermagnet": false, "largest_spin_moment_within_a_sphere_μB": 1.66}, "ground_state": {"method": "r²SCAN", "program": "dft", "energy_above_hull_meV_per_atom": 21, "magnetic_order": "antiferromagnetic"}, "notes_on_the_results": {"notes": ["It isn't an altermagnet, since a translation takes one spin's atoms to the other's, which makes the two spins' bands the same at every k-point. None of the orders that were searched is one.", "The remaining notes are on the crystal's structure and ground state.", "Without a U, the gap in r²SCAN of a compound with moments on an open d shell can be several times too narrow."]}}